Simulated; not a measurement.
{"material": "α-In₂Se₃-type In₂Te₃ (fourfold side up) on α-In₂Se₃-type In₂Te₃ (fourfold side down), antiparallel", "series": ["One layer on α-In₂Se₃-type In₂Te₃ (fourfold side down), antiparallel, on a common lattice: the upper layer changes", "α-In₂Se₃-type In₂Te₃ (fourfold side up) on one layer, antiparallel, on a common lattice: the lower layer changes", "Bilayers of one compound, of α-In₂Se₃'s type, in which one layer is the mirror image of the other: the compound changes"], "method": "Plane-wave PAW DFT in VASP, with static nuclei and a dipole correction, for a free-standing stack. It's relaxed in r²SCAN+rVV10 at 380 eV and 9×9 k-points, and again in each of rev-vdW-DF2, optB86b-vdW and LDA, on that method's own lattice. The lattice is the lone layer's. HSE06-D3(BJ) gives single points on the r²SCAN+rVV10 structures, at 350 eV and 6×6 k-points. Levels are generalised Kohn–Sham ones, on the mesh and the lines of symmetry, or for HSE06 on its mesh and at the main method's edges and valleys. Spin–orbit coupling is left out unless it's named, and starts with spin were tried in r²SCAN+rVV10. Each layer's type of structure is assumed, and it may never have been made in that form. The whole upper layer is shifted along the cell's long diagonal, and at each shift only its mean place in the plane is held. Each stacking keeps its symmetry, which in the hollows is threefold. Barriers and stresses are read from a Fourier series through those energies and slopes. Real bilayers switch by moving their walls, so the barrier gives no coercive field. The FFT grids are set by hand, so that compared runs share them, and VASP warns wherever one is under its accurate size.", "definitions": "In the eclipsed stacking the facing anions lie over each other, and the hollow ones are a third and two thirds of the cell's long diagonal from it. A stacking's letters are its planes' sites from the bottom, with capitals for the anions and a space between layers. Two layers are parallel if the sites run the same way from the first plane of each to its second. The binding energy is against the layers alone on the same lattice, per area of one interface, and a spacing is between the facing planes of atoms. The potential's step is the electrostatic potential in the vacuum above less that below, and so is positive where the dipole points up. An electron's vacuum level is that much higher below than above. The polarisation is the dipole per area, which is ε₀ times the step. The moved electrons are those that cross the middle of a gap as the layers are put together.", "known_errors": ["Against measurements, r²SCAN+rVV10's mean absolute error, as a share of their mean, is 16% for the steps of BN's and four dichalcogenides' parallel stacks of 2 to 6 layers (chiefly Wang et al., arXiv:2108.07659, and Cao et al., arXiv:2407.20303; 14 values, mostly too low; 18% in changes between like cases, with 13 of 16 the right way; mark met); 2.8% for a BN bilayer's steps up to 1.7 GPa (arXiv:2609.30491; 5 values, mostly too high; 13% in changes between like cases, with 10 of 10 the right way; mark met); 6% for the splittings at K between the layers of WSe₂ (2 values; 36% in changes between like cases, with 1 of 1 the right way; mark met); 7% for bilayers' shear modes (10 values, mostly too low; 29% in changes between like cases, with 4 of 4 the right way; mark met); 6% for their breathing modes (7 values, mostly too low; 48% in changes between like cases, with 5 of 5 the right way; mark met); 51% for a shear wall's width in WS₂ (Weston et al., arXiv:1911.12664, who don't define it; 1 value, too high; mark missed); 0.3% for hexagonal layers' lattice constants, against their bulk crystals' (11 values, mostly too high; 2.2% in changes between like cases, with 53 of 53 the right way; mark met); 1.6% for the distances between layers' middles, against their bulk crystals' (13 values, mostly too high; 3.4% in changes between like cases, with 67 of 67 the right way; mark met). The marks are our own, and were set beforehand.", "Barriers and binding energies weren't checked against measurements. In an early sample of these bilayers, the bridge's energy differs from the RPA's by 6% (40 cases, and 30% at worst) in r²SCAN+rVV10, and by 77% (40 cases, mostly above, and 124% at worst) in HSE06-D3(BJ). Neither the RPA nor HSE06-D3(BJ) has its own spacings, on which that energy depends steeply.", "The LDA has no long-range dispersion. Its binding energies in an early sample of bilayers differ from r²SCAN+rVV10's by 34% (144 cases, mostly below, and 50% at worst).", "In an early sample, Quantum ESPRESSO differs from VASP by 7% (47 cases, mostly below, and at worst −9.9 against +1.9 mV) in the step, and 11% (56 cases, mostly below, and 18% at worst) in the bridge's energy. Each such percentage is the sum of the differences' sizes over the sum of the values'. A later case can differ by more than the sample's worst.", "A Janus layer's own step differs between the codes through Quantum ESPRESSO's potentials, which were made for PBE. In one MoSSe layer its step is 11% under VASP's with PseudoDojo's and 5% over with SG15's, while harder potentials move VASP's by under 2%.", "Band edges and gaps weren't checked against measurements. These methods' gaps, HSE06's included, are usually under a free layer's quasiparticle gap.", "Sliding needn't be the easiest way out of a hollow, since a layer of this type can also change into its β form. "], "doubts": ["Some of these results are doubtful; see the notes after them."], "layers_from_the_bottom": [{"layer": "α-In₂Se₃-type In₂Te₃ (fourfold side down)", "structure": "of α-In₂Se₃'s type", "r²SCAN+rVV10": {"own_lattice_constant_A": 4.324, "strain_percent": 0.0, "size_of_its_own_step_V": 1.005}}, {"layer": "α-In₂Se₃-type In₂Te₃ (fourfold side up)", "structure": "of α-In₂Se₃'s type", "r²SCAN+rVV10": {"own_lattice_constant_A": 4.324, "strain_percent": 0.0, "size_of_its_own_step_V": 1.005}}], "symmetry": "The two hollow stackings are each other's mirror images, with the same energy and opposite dipoles. So only the first is listed, and the bridge and the eclipsed stacking have no vertical dipole.", "lattice_constant_A": {"r²SCAN+rVV10": 4.324, "rev-vdW-DF2": 4.347, "optB86b-vdW": 4.336, "LDA": 4.264}, "binding_energy_in_the_lower_hollow_meV_per_A2": {"r²SCAN+rVV10": 16.63, "LDA": 14.41}, "stackings": {"first hollow": {"sites": "AbBcA BaCcB", "spacing_A": {"r²SCAN+rVV10": 3.238, "rev-vdW-DF2": 2.99, "optB86b-vdW": 2.99, "LDA": 2.834}, "potential's_step_mV": {"r²SCAN+rVV10": 50.5, "rev-vdW-DF2": 64.8, "optB86b-vdW": 63.1, "LDA": 79.6, "HSE06-D3(BJ)": 47.0}, "upward_force_left_on_the_upper_layer_eV_per_A_per_cell": {"HSE06-D3(BJ)": -0.155}, "electrons_moved_up_1e12_per_cm2": {"r²SCAN+rVV10": [-1.26]}, "rise_of_the_mean_potential_at_the_atoms_between_the_layers_mV": {"r²SCAN+rVV10": 50.0, "rev-vdW-DF2": 66.8, "rev-vdW-DF2 with spin–orbit coupling": 71.7, "optB86b-vdW": 65.4, "LDA": 82.3, "HSE06": 45.3}, "shear_mode_of_rigid_layers_per_cm": {"r²SCAN+rVV10": 11.2, "optB86b-vdW": 12.4, "LDA": 13.8}, "breathing_mode_of_rigid_layers_per_cm": {"r²SCAN+rVV10": 17.9, "rev-vdW-DF2": 19.4, "optB86b-vdW": 19.5, "LDA": 22.4}, "gap_eV": {"r²SCAN+rVV10": 0.813, "LDA": 0.37, "HSE06": 1.066}, "valence_and_conduction_edges_against_the_vacuum_above_eV": {"r²SCAN+rVV10": [-4.709, -3.896], "LDA": [-4.559, -4.189], "HSE06": [-4.851, -3.785]}, "their_places": {"r²SCAN+rVV10": ["0.33 of the way from Γ to M, with 65% and 35% on the layers from the bottom", "0.89 of the way from Γ to M, with 37% and 63% on the layers from the bottom"], "rev-vdW-DF2 with spin–orbit coupling": ["Γ, with 69% and 31% on the layers from the bottom", "Γ, with 48% and 52% on the layers from the bottom"], "HSE06": ["0.33 of the way from Γ to M, with 62% and 38% on the layers from the bottom", "Γ, with 46% and 54% on the layers from the bottom"]}}, "bridge": {"sites": "midway between the hollows", "energy_over_the_first_hollow_meV_per_cell": {"r²SCAN+rVV10": 27.25, "LDA": 37.76, "HSE06-D3(BJ)": 46.42}, "spacing_A": {"r²SCAN+rVV10": 3.399, "LDA": 3.007}, "upward_force_left_on_the_upper_layer_eV_per_A_per_cell": {"HSE06-D3(BJ)": -0.142}}, "eclipsed": {"sites": "AbBcA AcBbA", "energy_over_the_first_hollow_meV_per_cell": {"r²SCAN+rVV10": 121.32, "LDA": 151.03, "HSE06-D3(BJ)": 219.75}, "spacing_A": {"r²SCAN+rVV10": 4.202, "rev-vdW-DF2": 4.076, "optB86b-vdW": 4.063, "LDA": 3.99}, "upward_force_left_on_the_upper_layer_eV_per_A_per_cell": {"HSE06-D3(BJ)": -0.099}}}, "sliding_between_the_hollows": {"change_in_the_step_from_the_first_to_the_second_mV": {"r²SCAN+rVV10": -101.0, "rev-vdW-DF2": -129.6, "optB86b-vdW": -126.2, "LDA": -159.2, "HSE06-D3(BJ)": -94.0}, "half_the_change_in_polarisation_pC_per_m": {"r²SCAN+rVV10": 0.447, "rev-vdW-DF2": 0.574, "optB86b-vdW": 0.559, "LDA": 0.705, "HSE06-D3(BJ)": 0.416}, "methods_agree_on_that_change's_sign": "yes", "barrier_from_the_lower_hollow_meV_per_cell": {"r²SCAN+rVV10": 27.25, "LDA": 37.76}, "barrier_from_the_lower_hollow_meV_per_A2": {"r²SCAN+rVV10": 1.683, "LDA": 2.398}, "largest_shear_stress_out_of_the_lower_hollow_MPa": {"r²SCAN+rVV10": 343.0, "LDA": 513.0}}, "lone_wall_between_opposite_domains": {"model": "These are worked out from each method's sliding curve and the layer's stiffness, by the continuum Frenkel–Kontorova model of two flat sheets that share the strain, and not from a cell with a wall in it. A shear wall runs along the slip, and a tensile one across it. The width is the slip over its steepest gradient.", "layer's_C11_and_C12_N_per_m": {"r²SCAN+rVV10": [62.7, 24.2], "LDA": [58.1, 25.3]}, "shear_wall's_energy_eV_per_nm": {"r²SCAN+rVV10": 0.7, "LDA": 0.736}, "shear_wall's_width_nm": {"r²SCAN+rVV10": 3.33, "LDA": 2.54}, "tensile_wall's_energy_eV_per_nm": {"r²SCAN+rVV10": 1.264, "LDA": 1.385}, "tensile_wall's_width_nm": {"r²SCAN+rVV10": 6.02, "LDA": 4.79}}, "r²SCAN+rVV10_along_the_long_diagonal": {"shift_from_the_eclipsed_stacking_A": [0.0, 1.248, 2.497, 3.121, 3.745], "energy_meV_per_cell": [121.32, 62.07, 0.0, 12.85, 27.25], "spacing_A": [4.202, 3.454, 3.238, 3.285, 3.399], "potential's_step_mV": [0.0, 83.9, 50.5, 51.5, 0.0]}, "r²SCAN+rVV10_structure_in_the_first_hollow": {"cell_A": [[3.7448, -2.1621, 0.0], [3.7448, 2.1621, 0.0], [0.0, 0.0, 32.0]], "fractional_positions": {"Te": "0.0000 0.0000 0.2196; 0.3333 0.3333 0.3472; 0.0000 0.0000 0.4494; 0.3333 0.3333 0.5506; 0.6667 0.6667 0.6528; 0.3333 0.3333 0.7804", "In": "0.3333 0.3333 0.2621; 0.6667 0.6667 0.4034; 0.0000 0.0000 0.5966; 0.6667 0.6667 0.7379"}}, "notes_on_the_results": {"doubts": ["A layer's own planes slip into another stacking at these shifts from the eclipsed one, with these energies a cell over the first hollow: in rev-vdW-DF2 at 1.3 Å (+19 meV); in optB86b-vdW at 1.3 Å (+7 meV). Holding its mean place shears it, which can set that off. Those points are left out below, and where one lies between the hollows no barrier, stress or wall is given. In the hollows the layers may keep their form only by symmetry.", "In rev-vdW-DF2 and optB86b-vdW a layer's own planes begin to slip between the hollows, and may give way between the sampled shifts, so no barrier, stress or wall is given."]}, "run_times": ["r²SCAN+rVV10 relaxation in VASP, 3 runs (5 atoms): 178 to 259 s each on 8 vCPUs (AMD EPYC, Intel Xeon).", "r²SCAN+rVV10 relaxation in VASP, 8 runs (5 to 10 atoms): 289 to 1,804 s each on 16 vCPUs (AMD EPYC, Intel Xeon).", "r²SCAN+rVV10 single point and bands in VASP (10 atoms): 223 s on 32 vCPUs (Intel Xeon).", "r²SCAN+rVV10 single points in VASP (10 atoms): 813 s on 16 vCPUs (AMD EPYC).", "rev-vdW-DF2 relaxation in VASP, 6 runs (5 to 10 atoms): 77 to 769 s each on 8 vCPUs (AMD EPYC, Intel Xeon).", "rev-vdW-DF2 relaxation in VASP, 4 runs (10 atoms): 641 to 1,844 s each on 16 vCPUs (AMD EPYC, Intel Xeon).", "rev-vdW-DF2 single point and bands in VASP (10 atoms): 180 s on 16 vCPUs (AMD EPYC).", "rev-vdW-DF2 single point and bands with spin–orbit coupling in VASP (10 atoms): 632 s on 32 vCPUs (AMD EPYC).", "rev-vdW-DF2 single points in VASP (10 atoms): 684 s on 8 vCPUs (AMD EPYC).", "optB86b-vdW relaxation in VASP, 6 runs (5 to 10 atoms): 74 to 508 s each on 8 vCPUs (AMD EPYC).", "optB86b-vdW relaxation in VASP, 4 runs (10 atoms): 614 to 1,834 s each on 16 vCPUs (AMD EPYC).", "optB86b-vdW single point and bands in VASP (10 atoms): 119 s on 16 vCPUs (AMD EPYC).", "optB86b-vdW single points in VASP (10 atoms): 542 s on 8 vCPUs (AMD EPYC).", "LDA relaxation in VASP, 6 runs (5 to 10 atoms): 50 to 293 s each on 8 vCPUs (AMD EPYC, Intel Xeon).", "LDA relaxation in VASP, 3 runs (10 atoms): 694 to 1,332 s each on 16 vCPUs (AMD EPYC).", "LDA single point and bands in VASP (10 atoms): 210 s on 16 vCPUs (AMD EPYC).", "LDA single points in VASP (10 atoms): 758 s on 8 vCPUs (Intel Xeon).", "HSE06-D3(BJ) single point in VASP, 3 runs (10 atoms): 1,235 to 2,415 s each on 32 vCPUs (AMD EPYC).", "r²SCAN+rVV10 single points with spin in VASP (10 atoms): 770 s on 16 vCPUs (AMD EPYC).", "r²SCAN+rVV10 single points of the layers, together and alone, in VASP (10 atoms): 332 s on 16 vCPUs (AMD EPYC)."]}